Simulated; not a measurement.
{"formula": "Ti4NiSb2", "space_group": "I4/mcm", "property": "electric field gradients and quadrupole couplings", "method": {"name": "r²SCAN", "program": "our DFT code", "known_error": "In our tests on 74 crystals, none a known magnet or with a U, 83 quadrupole couplings lay typically 10% from the measured ones, but small ones can be far off, and in four salts with nearly degenerate d orbitals Fe's Mössbauer splittings were mostly 1.6 to 3 times too large."}, "notes": ["The gradients are for atoms at rest. Vzz is the tensor's principal value of largest size. A coupling is the size of eQVzz/h, for the isotope's tabulated quadrupole moment Q (Stone, IAEA, INDC(NDS)-0833, 2021).", "Spin–orbit coupling is left out, which can move the gradients at and beside Sb. In our tests it moved some heavy elements' by next to nothing, and Bi's in Bi₂Se₃ by over half.", "The gradient at Ni is less sure than the known error says. In our repeats of gradients over 0.3 × 10²¹ V/m² that passed our other checks, our DFT code's and VASP's sizes differed by over a quarter at 17 of 48 sites of Ni and 12 of 44 of Ir, against 4% of all others.", "The gradients are those of the magnetic state, whose order, uneven filling of the orbitals or slight distortion can give a site a gradient or an asymmetry that the structure's symmetry forbids. Where it makes a site's atoms differ, the largest is given. An NQR line leaves out the hyperfine field of that order, which would split it.", "The remaining notes are on the crystal's structure and ground state.", "r²SCAN can give a metal moments that are too large, or that the real one lacks, and can choose the wrong order."], "caution": "Some of these results are doubtful; see the notes after them.", "values": {"sites": {"Ti": {"Vzz_1e21_V_per_m2": 2.15, "asymmetry": 0.3, "isotope": "49Ti", "quadrupole_coupling_size_MHz": 12.8, "highest_NQR_line_MHz": 2.73}, "Ni": {"Vzz_1e21_V_per_m2": 1.53, "asymmetry": 0.0, "isotope": "61Ni", "quadrupole_coupling_size_MHz": 6.01, "highest_NQR_line_MHz": 3.0}, "Sb": {"Vzz_1e21_V_per_m2": -3.81, "asymmetry": 0.43, "Vzz_axis": "at right angles to c (towards a neighbouring Ti)", "isotope": "121Sb", "quadrupole_coupling_size_MHz": 50.0, "highest_NQR_line_MHz": 14.5}}}, "structure": {"cell": {"a": 10.405, "c": 4.787}, "sites": [["Ti", "16k", 0.0797, 0.2036, 0], ["Ni", "4a", 0, 0, 0.25], ["Sb", "8h", 0.1456, 0.6456, 0]], "relaxed_in": "r²SCAN", "starting_structure": "a calculated one, made by putting other elements into a structure from the Materials Project or the Crystallography Open Database and relaxing it with the learned potential PET-OMat"}, "ground_state": {"method": "r²SCAN", "program": "our DFT code", "energy_above_hull_meV_per_atom": 41, "magnetic_order": "antiferromagnetic"}, "notes_on_the_results": {"notes": ["By Löwdin's projections, Sb's p orbital along the axis of Vzz holds 1.30 electrons, and the two across it 1.30 each on average. These counts move charge from anions to cations, so they compare only between sites with like neighbours, and to about 0.03 electron. In our tests an imbalance of under 0.2 electron followed the gradient poorly.", "At Ti and Ni, a coarser mesh of k-points may change the gradient by up to a quarter, or by 0.04 × 10²¹ V/m² where it is small."]}, "run_times": {"this_property": ["Our DFT code, r²SCAN single point with electric field gradients, 2 runs (28 atoms, spin-polarised): 45 s (108 k-points) and 69 s (192 k-points) on 16 vCPUs (AMD EPYC).", "Our DFT code, r²SCAN single point (28 atoms, 160 k-points, spin-polarised): 68 s on 16 vCPUs (AMD EPYC).", "Together these used 49 vCPU-minutes."]}}